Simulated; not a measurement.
{"material": "amorphous In₄₅Zn₃₆Sn₁₉ oxide", "nominal_atomic_percent": {"In": 18.63, "O": 58.59, "Sn": 7.87, "Zn": 14.91}, "how_its_cells_were_made": "The learned potential PET-MAD-S 1.6 cooled 6 melts of about 101 atoms (starting temperature 2900 to 3700 K) at 64 to 81 K/ps, with its pressure corrected to DFT's, to 45% of their starting temperature, and then to 300 K in a few ps. VASP, in r²SCAN+rVV10 without spin, then relaxed each glass's atoms and volume at 0 K. Springs kept the hot anions from pairing. So fast a quench leaves more disorder than a real glass has, and the composition may really crystallise or unmix.", "cell": "Number 3 of 6. One cell's values scatter about the glass's.", "atoms_in_the_cell": {"In": 18, "O": 58, "Sn": 8, "Zn": 15}, "structure": {"method": "A learned potential's quench, last relaxed in r²SCAN+rVV10 by our DFT code.", "cubic_cell_side_angstrom": 10.785, "positions_angstrom": {"In": [[7.49, 9.42, 3.16], [6.12, 2.95, 6.85], [4.89, 0.83, 4.84], [3.88, 6.66, 5.51], [7.33, 4.81, 3.94], [2.34, 0.91, 2.77], [7.63, 4.93, 0.34], [5.79, 2.48, 9.84], [1.74, 9.52, 5.23], [9.08, 5.1, 6.92], [6.76, 10.44, 7.4], [0.59, 1.84, 5.32], [5.74, 1.91, 2.04], [0.68, 7.52, 7.62], [2.91, 1.22, 7.56], [1.7, 9.18, 0.02], [4.77, 5.78, 8.64], [2.22, 6.16, 10.59]], "O": [[7.03, 9.09, 5.37], [8.47, 6.31, 5.01], [5.86, 5.84, 5.14], [5.98, 9.17, 9.1], [9.7, 5.04, 0.8], [5.53, 0.74, 0.29], [3.2, 4.7, 9.52], [7.9, 6.7, 7.68], [8.84, 7.83, 10.53], [3.61, 6.15, 1.46], [1.73, 4.29, 1.27], [5.82, 0.01, 3.13], [6.76, 1.09, 5.77], [3.97, 2.18, 3.22], [4.24, 2.38, 6.14], [8.62, 0.41, 3.46], [9.11, 3.95, 8.62], [6.88, 5.6, 2.13], [3.81, 7.71, 3.75], [9.51, 1.45, 6.23], [0.27, 5.77, 3.14], [1.27, 0.25, 6.67], [9.66, 0.97, 9.57], [6.64, 2.82, 3.67], [6.21, 6.23, 10.28], [6.05, 8.55, 1.76], [1.14, 7.4, 1.09], [10.2, 2.12, 1.46], [1.21, 7.95, 3.98], [4.57, 10.51, 7.03], [7.81, 3.71, 5.92], [0.04, 10.23, 0.71], [2.2, 1.4, 0.72], [0.35, 8.93, 9.13], [0.69, 0.17, 3.88], [10.52, 8.7, 6.0], [6.98, 1.57, 8.34], [5.18, 7.45, 7.17], [7.26, 2.89, 0.53], [1.04, 3.03, 9.56], [4.54, 3.35, 0.84], [3.04, 5.13, 4.04], [3.09, 9.86, 1.46], [9.23, 8.13, 2.97], [8.1, 10.41, 0.64], [3.31, 10.46, 4.27], [8.61, 9.73, 8.07], [0.05, 6.01, 6.22], [1.7, 2.97, 6.7], [3.51, 7.44, 9.47], [2.57, 8.2, 6.77], [9.28, 3.56, 3.79], [2.88, 10.19, 9.23], [3.42, 5.23, 6.92], [5.96, 4.11, 8.52], [1.3, 2.82, 3.62], [3.79, 1.99, 9.25], [0.8, 5.87, 8.96]], "Sn": [[2.76, 3.13, 10.64], [9.42, 9.7, 10.0], [8.23, 1.97, 4.64], [6.94, 7.27, 6.04], [10.77, 3.85, 2.41], [4.04, 8.89, 8.17], [2.23, 6.68, 2.85], [10.23, 7.18, 4.52]], "Zn": [[0.41, 1.45, 10.63], [5.47, 6.74, 1.4], [10.06, 10.35, 6.92], [10.2, 0.11, 2.42], [9.85, 7.14, 1.32], [7.32, 7.57, 9.33], [8.57, 1.51, 0.52], [4.42, 9.3, 2.79], [3.73, 0.29, 10.74], [3.55, 4.03, 2.51], [6.32, 9.72, 0.22], [1.83, 4.48, 7.94], [3.01, 3.8, 5.47], [8.92, 2.08, 8.18], [10.49, 4.44, 9.87]]}}, "density": {"method": "The volume that VASP's r²SCAN+rVV10 gave after the learned potential's quench.", "known_error": "It was 4% from the measured density (root mean square) in 45 oxide glasses and dense films.", "g_per_cm3": 6.52}, "thermal_conductivity": {"method": "Calculated by the harmonic theory of Allen and Feldman, in r²SCAN+rVV10 without spin, by our plane-wave PAW DFT code. That relaxed the cell's atoms again at its volume, to 0.003 eV/Å, and found its force constants by perturbation theory, at 500 eV and Γ. They were interpolated to 4×4×4 wavevectors, with the long-ranged forces of the Born charges. A mode's diffusivity sums its couplings to the others by the heat flux, and we gave that sum's delta function a Gaussian's standard deviation of 0.98 meV, which is four spacings of the lower half of the modes. The modes have Bose–Einstein statistics, and the structure is frozen at every temperature. Anharmonicity, the long free paths of sound waves, any electrons' heat and a film's interfaces are left out.", "known_error": "It usually reads low, and it failed its check on films. For about 55 bulk oxide glasses at room temperature, it gave a median 0.8 of the measured value, and 0.65 to 1.1 for eight in ten. About a quarter of those were measured as diffusivities, which we multiplied by our own heat capacities. For 19 oxide and nitride films the median was 0.8 too, but that range was 0.5 to 1.6, and it predicted the changes between one laboratory's films no better than assuming none. In–Zn and In–Ga–Zn oxides read 0.45 to 0.75, and no oxide of Hf or Zr could be checked. Other temperatures are nearly unchecked, and the cold values can be much lower still, as Si₃N₄'s was at 100 K.", "at_300_k_w_per_m_k": 0.797, "along_x_y_and_z_at_300_k_w_per_m_k": [0.775, 0.799, 0.817], "by_temperature_w_per_m_k": {"100 K": 0.446, "150 K": 0.588, "200 K": 0.685, "250 K": 0.752, "300 K": 0.797, "400 K": 0.852, "500 K": 0.881, "600 K": 0.899}}, "dielectric_response": {"method": "Perturbation theory in r²SCAN+rVV10 by our DFT code, on a shifted 2×2×2 mesh, with the ions' part from the harmonic modes at Γ. One soft mode can dominate that part in a cell.", "known_error": "These weren't themselves checked against measurements. In 356 oxide cells both constants were a median 2% above those of a method in VASP, whose static constant erred by about 25% against measured oxides. That one was 1.6 to 1.8 times too high for five of nine films with much La or Zr, and only 0.4 to 0.6 of the four highest measured constants, those of Nb₂O₅, SrTa₂O₆, LaLuO₃ and a bismuth borate.", "electronic_dielectric_constant": 4.41, "static_dielectric_constant": 15.0, "mean_born_charges_e": {"In": 3.25, "O": -2.13, "Sn": 4.02, "Zn": 2.19}}, "run_times": ["r²SCAN+rVV10 relaxation, perturbation theory with a field and Allen–Feldman sums in our DFT code (99 atoms): 609 s on 16 vCPUs (AMD EPYC)."]}